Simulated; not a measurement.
{"formula": "SrMnAgP", "space_group": "P4/nmm", "property": "magnetic moments under pressure", "method": {"name": "r²SCAN, from cells of slightly less and more volume with the shape and atoms relaxed, at 0 K", "program": "dft", "known_error": "In our tests of r²SCAN on three strongly magnetic metals, the net moment's fall with pressure was within 12% of the measured one in two of them, but three times too small in YFe₂, and in 29 crystals whose d ln m/d ln V was 1 or more, another meta-GGA found no magnetic order in half, and typically differed by a factor of two in the rest."}, "notes": ["The remaining notes are on the crystal's structure and ground state.", "r²SCAN can give a metal moments that are too large, or that the real one lacks, and can choose the wrong order."], "structure": {"origin_choice": 2, "cell": {"a": 3.939, "c": 11.375}, "sites": [["Sr", "2c", 0.25, 0.25, 0.2609], ["Mn", "2a", 0.75, 0.25, 0], ["Ag", "2b", 0.75, 0.25, 0.5], ["P", "2c", 0.25, 0.25, 0.8747]], "relaxed_in": "r²SCAN", "starting_structure": "a calculated one from the Alexandria database"}, "values": {"log_moment_slope_with_log_volume": 0.47, "hydrostatic_bulk_modulus_GPa": 49.0}, "ground_state": {"method": "r²SCAN", "program": "dft", "energy_above_hull_meV_per_atom": 67, "magnetic_order": "antiferromagnetic"}, "notes_on_the_results": {"notes": ["With 2% less and more volume (steps of 0.02 in ln V), and the shape and atoms relaxed, in the same magnetic order, the pressure changes by +1.02 and −0.94 GPa, which is a bulk modulus of 49.0 GPa. Each 1% of volume changes a by 0.26% and c by 0.47%.", "The integral of the spin density's size, which is 1.02 μB per atom, changes by −0.96% when squeezed and by +0.91% when stretched, so d ln m/d ln V is 0.47."]}, "run_times": {"this_property": ["r²SCAN relaxation in a fixed cell, 7 runs (8 atoms, 486 k-points, spin-polarised): from 15 s (2 steps) to 58 s (3 steps) on 16 vCPUs, summing to 3.2 min."]}}